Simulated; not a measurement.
{"formula": "ScAlO3", "space_group": "Pnma", "property": "infrared spectrum", "method": {"name": "r²SCAN, from the harmonic vibrations at Γ and the Born charges", "program": "dft", "known_error": "In our tests of r²SCAN on 200 measured infrared and Raman lines of 41 crystals, half of the frequencies were within 1.6% and nine in ten within 7%, soft ones worst, but no intensity was compared with a measurement."}, "notes": ["By symmetry, the optical modes are 7Ag + 5B1g + 7B2g + 5B3g, seen in Raman spectra alone; 9B1u + 7B2u + 9B3u, seen in infrared spectra alone; and 8Au, seen in neither.", "The lines are at their harmonic, transverse frequencies. Stability away from Γ wasn't calculated. Only some are described one by one, mostly the strongest. Intensities are areas, averaged over directions and for a mole of the formula as it's written. A relative one has the largest as 100, and is null where symmetry forbids the line. Brackets give the direction of the field that is absorbed. Only the main shares of the kinetic energy are given. A line with no motion named may still stretch bonds.", "The remaining notes are on the crystal's structure and ground state.", "The gap in r²SCAN is typically 20 to 30% too narrow, by our tests."], "caution": "Some of these results are doubtful; see the notes after them.", "values": {"infrared_active_lines": 25, "strongest_line_cm-1": 512, "its_intensity_km_per_mol": 688, "total_intensity_km_per_mol": 4799, "highest_polar_longitudinal_frequency_cm-1": 811, "lines": [{"frequency_cm-1": 151, "symmetry": "Au", "relative_intensity": null, "raman_active": false, "kinetic_energy": "Sc 47%, O 41%"}, {"frequency_cm-1": 206, "symmetry": "B2u (∥ b)", "relative_intensity": 53, "raman_active": false, "kinetic_energy": "O 67%, Sc 23%"}, {"frequency_cm-1": 267, "symmetry": "B1u (∥ c)", "relative_intensity": 87, "raman_active": false, "kinetic_energy": "Sc 48%, O 45%"}, {"frequency_cm-1": 313, "symmetry": "B3u (∥ a)", "relative_intensity": 76, "raman_active": false, "kinetic_energy": "Sc 47%, O 40%"}, {"frequency_cm-1": 426, "symmetry": "B2u (∥ b)", "relative_intensity": 51, "raman_active": false, "kinetic_energy": "Al 79%, O 19%", "motion": "stretches Al–O"}, {"frequency_cm-1": 460, "symmetry": "B3u (∥ a)", "relative_intensity": 71, "raman_active": false, "kinetic_energy": "Al 54%, O 46%", "motion": "stretches Al–O"}, {"frequency_cm-1": 462, "symmetry": "B2u (∥ b)", "relative_intensity": 59, "raman_active": false, "kinetic_energy": "O 64%, Al 29%", "motion": "stretches Al–O"}, {"frequency_cm-1": 486, "symmetry": "B3u (∥ a)", "relative_intensity": 53, "raman_active": false, "kinetic_energy": "O 63%, Al 24%"}, {"frequency_cm-1": 512, "symmetry": "B1u (∥ c)", "relative_intensity": 100, "raman_active": false, "kinetic_energy": "O 55%, Al 36%", "motion": "stretches Al–O"}, {"frequency_cm-1": 728, "symmetry": "B3g", "relative_intensity": null, "raman_active": true, "kinetic_energy": "O 100%", "motion": "stretches Al–O"}], "all_absorbing_lines_cm-1": [206, 214, 236, 267, 289, 313, 352, 402, 409, 423, 426, 460, 462, 464, 486, 507, 512, 553, 590, 627, 631, 632, 653, 696, 698], "their_relative_intensities": [53, 4, 7, 87, 21, 76, 0, 11, 3, 5, 51, 71, 59, 28, 53, 18, 100, 2, 16, 0, 9, 2, 10, 1, 8]}, "structure": {"cell": {"a": 5.223, "b": 7.211, "c": 4.928}, "sites": [["Sc", "4c", 0.0695, 0.25, 0.4783], ["Al", "4a", 0, 0, 0], ["O", "4c", 0.4555, 0.25, 0.6208], ["O", "8d", 0.1948, 0.5617, 0.6916]], "relaxed_in": "r²SCAN", "starting_structure": "a measured one from the Crystallography Open Database"}, "ground_state": {"method": "r²SCAN", "program": "dft", "energy_above_hull_meV_per_atom": 14, "magnetic_order": "none"}, "notes_on_the_results": {"notes": ["The second strongest line, at 267 cm⁻¹, is 87% as strong as the strongest, so a small error could make them change places.", "The Born charges, as means over directions and each element's atoms, are 3.83 for Sc, 2.98 for Al and −2.27 for O."]}, "run_times": {"this_property": ["r²SCAN DFPT Γ-point phonons, permittivity and Born charges with their ground state (20 atoms, 72 k-points): 5.1 min on 16 vCPUs (Intel Xeon)."]}}